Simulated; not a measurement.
{"formula": "SrCa2SnSe4", "space_group": "P2/m", "property": "electric field gradients and quadrupole couplings", "method": {"name": "r²SCAN+rVV10", "program": "dft", "known_error": "In our tests on 74 crystals, 83 quadrupole couplings of various elements lay typically 10% from the measured ones, and within 25% four times in five, though small ones can be far off."}, "notes": ["The gradients are for atoms at rest. Vzz is the tensor's principal value of largest size. A coupling is the size of eQVzz/h, for the isotope's tabulated quadrupole moment Q (Stone, IAEA, INDC(NDS)-0833, 2021). A site's number counts its element's sites in the structure's order.", "Spin–orbit coupling is left out, which can move the gradients at and beside Sn. In our tests it moved some heavy elements' by next to nothing, and Bi's in Bi₂Se₃ by over half.", "The remaining notes are on the crystal's structure and ground state.", "The gap in r²SCAN+rVV10 is typically 20 to 30% too narrow, by our tests."], "values": {"sites": {"Sr": {"Vzz_1e21_V_per_m2": -0.86, "asymmetry": 0.2, "isotope": "87Sr", "quadrupole_coupling_size_MHz": 6.34, "highest_NQR_line_MHz": 1.05}, "Ca1": {"Vzz_1e21_V_per_m2": 0.188, "asymmetry": 0.63, "Vzz_axis": "at 55° to its shortest bond (to Se)", "isotope": "43Ca", "quadrupole_coupling_size_MHz": 0.185, "highest_NQR_line_MHz": 0.038}, "Ca2": {"Vzz_1e21_V_per_m2": 0.176, "asymmetry": 0.69, "Vzz_axis": "at 55° to its shortest bond (to Se)", "isotope": "43Ca", "quadrupole_coupling_size_MHz": 0.174, "highest_NQR_line_MHz": 0.035}, "Sn": {"Vzz_1e21_V_per_m2": 0.31, "asymmetry": 0.37}, "Se1": {"Vzz_1e21_V_per_m2": -8.84, "asymmetry": 0.2}, "Se2": {"Vzz_1e21_V_per_m2": 8.78, "asymmetry": 0.01}}}, "structure": {"cell": {"a": 7.366, "b": 4.256, "c": 7.42, "beta": 109.37}, "sites": [["Sr", "1a", 0, 0, 0], ["Ca", "1f", 0, 0.5, 0.5], ["Ca", "1g", 0.5, 0, 0.5], ["Sn", "1e", 0.5, 0.5, 0], ["Se", "2m", 0.2496, 0, 0.7401], ["Se", "2n", 0.2567, 0.5, 0.2617]], "relaxed_in": "r²SCAN+rVV10", "starting_structure": "a calculated one from the Alexandria database"}, "ground_state": {"method": "r²SCAN+rVV10", "program": "dft", "energy_above_hull_meV_per_atom": 42, "magnetic_order": "none"}, "run_times": {"this_property": ["r²SCAN+rVV10 single point with electric field gradients (8 atoms, 168 k-points): 25 s on 4 vCPUs (AMD EPYC)."]}}